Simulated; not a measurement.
{"formula": "Ru2MnAl", "space_group": "P4/mmm", "property": "orbital make-up of the electronic states", "method": {"name": "r²SCAN, with Löwdin's projections of the states", "program": "our DFT code", "known_error": "In our tests on 61 crystals, our DFT code and VASP agreed within 0.05 eV on a centre and 1 point on a share nine times in ten, but another choice of orbitals often changes a share by 10 to 60% of itself, and typically moves a centre by 0.1 eV, or by 0.3 for an early metal's d and 0.7 for a metal's p."}, "notes": ["Our DFT code projects the states on free atoms' orbitals, made orthogonal by Löwdin's method, and our own script averages over energy, so counts and shares are approximate.", "A shell's centre is the mean energy of the middle 80% of its filled states, over all its element's atoms, and its marks are the means around their 10% and 90% points. Its count includes its share of the bonds, so a formally empty shell has one too.", "Energies are from the Fermi level, and states are counted down to −12 eV, or −17 for Al 3p. A shell may have gaps between its marks, so its centre is a mean and needn't be a level. Weight in a distant band can pull a mark far out, and the centre too.", "Densities of states are of both spins, and are converged to about 5%, except beside narrow peaks and in dips. Those at the Fermi level are averaged over about 0.1 eV, so beside a steep edge they take in its tail.", "The rest of the states lies in shells that aren't named, such as most elements' outer s, or in no orbital, as between the atoms. Most metals' empty p shells aren't projected on, so their neighbours' counts and shares take in part of that weight.", "The remaining notes are on the crystal's structure and ground state.", "r²SCAN can give a metal moments that are too large, or that the real one lacks, and can choose the wrong order."], "caution": "The crystal's structure or ground state is in some doubt; see the notes after the results.", "values": {"filled_shells": {"Ru 4d": {"electrons_per_atom": 7.5, "centre_eV": -2.55, "lower_mark_eV": -4.9, "upper_mark_eV": -0.8}, "Mn 3d": {"electrons_per_atom": 5.5, "centre_eV": -2.71, "lower_mark_eV": -4.6, "upper_mark_eV": -0.9}, "Al 3p": {"electrons_per_atom": 2.1, "centre_eV": -3.77, "lower_mark_eV": -6.9, "upper_mark_eV": -0.9}}, "states_at_the_fermi_level_per_eV_per_atom": 0.51, "mean_states_per_eV_per_atom_in_ranges_from_the_fermi_level": {"−1.5 to 0 eV": 1.11, "−0.3 to 0 eV": 0.53, "0 to 0.3 eV": 0.41, "0 to 1.5 eV": 0.49}, "shares_at_the_fermi_level_percent": {"Ru 4d": 70, "Mn 3d": 18, "Al 3p": 5, "the rest": 6}, "states_at_the_fermi_level_per_eV_per_atom_of_its_element": {"Ru 4d": 0.72, "Mn 3d": 0.37, "Al 3p": 0.11}}, "structure": {"cell": {"a": 2.968, "c": 5.996}, "sites": [["Ru", "2g", 0, 0, 0.2478], ["Mn", "1c", 0.5, 0.5, 0], ["Al", "1d", 0.5, 0.5, 0.5]], "relaxed_in": "r²SCAN", "starting_structure": "a calculated one from the Open Quantum Materials Database"}, "ground_state": {"method": "r²SCAN", "program": "our DFT code", "energy_above_hull_meV_per_atom": 35, "magnetic_order": "antiferromagnetic"}, "notes_on_the_results": {"notes": ["Within 1.5 eV of the Fermi level the density of states, per eV and atom and averaged over about 0.1 eV, is highest (1.63) at −1.40 eV. It stays above half of that from −2.43 to −0.48 eV, which reaches beyond those 1.5 eV. Within 1.5 eV of the Fermi level it is lowest (0.37) at +1.20 eV.", "The remaining notes are on the crystal's structure and ground state.", "The crystal lies 35 meV per atom above another structure of this formula, one from the Materials Project in space group Fm-3m.", "In its magnetic order, a distortion shifts atoms by up to 0.02 Å, which is averaged out in the structure that is given."]}, "run_times": {"this_property": ["Our DFT code, r²SCAN single point with density of states (16 atoms, 300 k-points, 1,408-point k-mesh for the density of states, spin-polarised): 84 s on 16 vCPUs (Intel Xeon)."]}}